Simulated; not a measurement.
{"formula": "K2InAlSe4", "space_group": "I-4", "property": "spin–orbit splittings at the band edges", "method": {"name": "r²SCAN with spin–orbit coupling", "program": "dft", "known_error": "In our tests on 11 semiconductors with no atom heavier than tellurium, r²SCAN's split-off energies were typically 5% under the measured ones (in Carrier and Wei, arXiv:cond-mat/0403409), while its gaps are usually too narrow, and its spin splittings have had only one test against measurement (Sakano et al., arXiv:1205.3005)."}, "notes": ["The bands, and so the gap, were made self-consistent with spin–orbit coupling, with no atom moved.", "Coordinates of k are in the reciprocal axes of the conventional cell.", "The remaining notes are on the crystal's structure and ground state.", "The gap in r²SCAN+rVV10 is typically 20 to 30% too narrow, by our tests."], "caution": "Some of these results are doubtful; see the notes after them.", "values": {"r²SCAN_gap_without_the_coupling_eV": 2.47, "r²SCAN_gap_with_the_coupling_eV": 2.44, "valence_top_at": "near k = (0.02, 0.02, 0)", "conduction_bottom_at": "Γ", "valence_spin_splitting_meV": 7, "valence_spin_splitting_coefficient_α_eV_Å": 0.14, "conduction_spin_splitting_meV": 0, "conduction_spin_splitting_coefficient_α_eV_Å": "under 0.05"}, "structure": {"cell": {"a": 7.388, "c": 8.71}, "sites": [["K", "2a", 0, 0, 0], ["K", "2c", 0, 0.5, 0.25], ["In", "2b", 0, 0, 0.5], ["Al", "2d", 0, 0.5, 0.75], ["Se", "8g", 0.1707, 0.2639, 0.6309]], "relaxed_in": "r²SCAN+rVV10", "starting_structure": "a calculated one from the Alexandria database"}, "ground_state": {"method": "r²SCAN+rVV10", "program": "dft", "energy_above_hull_meV_per_atom": 50, "magnetic_order": "none"}, "notes_on_the_results": {"notes": ["Without the coupling, the valence edge at Γ has three levels within 637 meV. With it, the second pair of levels there lies 555 meV lower than the first, and the third 811 meV lower. The closest fit to one threefold level has a split-off energy of 335 meV. That doesn't count as a value, since levels so far apart may be unrelated, and fit by chance.", "Without the coupling, the conduction edge isn't a threefold level that lies clear of the other bands, so it gets no split-off energy.", "Spins at the valence edge: the band's two branches lie 7.2 meV apart. The edge lies 0.025 Å⁻¹ from Γ, where time reversal makes them meet, and 1.2 meV higher than the band there. Near Γ they part by 2αk, with a linear coefficient α of 0.14 eV Å across [0 0 1] and next to nothing along it. The spins turn the opposite way to k as k goes round the point, in Dresselhaus's pattern. Their component along any one axis makes up at most 50% of their squared length, with each direction of k weighted by its splitting squared. Rashba's pattern makes up 0% of the spins' squared length, with the same weights.", "Spins at the conduction edge: the band's two branches lie within 1 meV of each other. Near Γ they have no splitting that is linear in k, or one with a coefficient under 0.05 eV Å. The fit gives about 0.030, which is too small to be resolved here."]}, "run_times": {"this_property": ["r²SCAN single point, 2 runs (8 atoms): 10 s (45 k-points) and 11 s (192 k-points) on 4 vCPUs (Intel Xeon).", "r²SCAN single point with band energies, 2 runs (8 atoms, 45 k-points): 10 s (bands at 3 k-points) and 17 s (bands at 41 k-points) on 4 vCPUs (Intel Xeon).", "r²SCAN+SOC single point with band energies (8 atoms, 45 k-points, with a search for the band edges over many further k-points): 13 s on 16 vCPUs (AMD EPYC).", "Together these used 6.7 vCPU-minutes."]}}